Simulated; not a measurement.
{"formula": "RbTlCr2O8", "space_group": "P-3", "property": "effective masses", "method": {"name": "r²SCAN without spin–orbit coupling or phonons, as the bare bands' conductivity masses, averaged over each edge's carriers at 300 K", "program": "The DFT code and BoltzTraP2 26.3.1", "known_error": "We have no test on bands as narrow as its holes', whose masses depend strongly on the functional, and whose real carriers often hop as small polarons, while in our tests the electrons' masses of 12 semiconductors were 8% off HSE06's."}, "notes": ["A carrier's mass is the harmonic mean over directions.", "The distance to the next band is the least at one k-point, among the states within 0.1 eV of the edge.", "Coordinates of k are in the reciprocal axes of the conventional cell.", "The remaining notes are on the crystal's structure and ground state.", "The gap in r²SCAN is typically 20 to 30% too narrow, by our tests."], "structure": {"cell": {"a": 5.302, "c": 8.104}, "sites": [["Rb", "1a", 0, 0, 0], ["Tl", "1b", 0, 0, 0.5], ["Cr", "2d", "1/3", "2/3", 0.2651], ["O", "2d", "1/3", "2/3", 0.0679], ["O", "6g", 0.0581, 0.3524, 0.3291]], "relaxed_in": "r²SCAN", "starting_structure": "a calculated one from the Alexandria database"}, "values": {"electron_mass_mₑ": 2.6, "electron_masses_by_direction_mₑ": {"in the ab plane": 1.9, "along c": 8.9}, "electron_density_of_states_mass_mₑ": 4.1, "effective_density_of_conduction_states_at_300_K_per_cm3": 2e+20, "conduction_bottom_at": "near k = (0.65, −0.34, 0.31)", "distance_to_the_next_conduction_band_eV": 0.7, "hole_mass_mₑ": 4.2, "hole_masses_by_direction_mₑ": {"in the ab plane": 4.0, "along c": 4.7}, "hole_density_of_states_mass_mₑ": 8.3, "effective_density_of_valence_states_at_300_K_per_cm3": 6e+20, "valence_top_at": "A", "distance_to_the_next_valence_band_eV": 0.0}, "ground_state": {"method": "r²SCAN", "program": "dft", "energy_above_hull_meV_per_atom": 1, "magnetic_order": "none"}, "notes_on_the_results": {"notes": ["Two bands meet at the valence top, to within 5 meV."]}, "run_times": {"this_property": ["r²SCAN single point with band energies, 2 runs (12 atoms, 48 k-points): 6 s (bands at 1 k-point) and 11 s (bands at 52 k-points) on 4 vCPUs (Intel Xeon).", "r²SCAN single point with band energies, 4 runs (12 atoms, 48 k-points): from 11 s (bands at 212 k-points) to 21 s (bands at 320 k-points) on 16 vCPUs (Intel Xeon), summing to 61 s.", "BoltzTraP2, band interpolation and Boltzmann transport (12 atoms, 7 bands, 513 irreducible k-points): 9 s on 4 vCPUs (AMD EPYC).", "Together these used 18 vCPU-minutes."]}}